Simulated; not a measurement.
{"title": "Diffusion of Mo through Ta, by vacancies", "series": ["Guests in Ta, on the host's site", "Mo in elemental metals, on the host's site"], "method": "Plane-wave PAW DFT in our DFT code, in a neutral periodic cell of the ideal crystal, of fixed size, at 0 K, with no zero-point energy or spin–orbit coupling. The learned potential PET-OMat-S 1.0 proposed starting structures, and gives none of the values. r²SCAN relaxed them with quicker settings: a 2×2×2 k-mesh, a smearing of 0.2 eV, coarser grids, larger cores for a host's late metals, and plane waves that fade out around 390 eV. r²SCAN's energies are single points at those structures, on a 5×5×5 mesh (interpolated from a coarser one) with that cutoff at 450 eV and a search for lower electronic and magnetic states, and are extrapolated from a smearing of 0.1 eV to none. PBEsol, RPBE and optB86b-vdW gave single points on the coarse mesh, with spin only where r²SCAN has moments and with those structures stretched to each one's own lattice, and take r²SCAN's correction for the mesh. Tantalum has 13 valence electrons.", "search": "The potential found 3 forms and tried 21 paths between them. r²SCAN then made 4 relaxations, screened the saddles that could matter by single points, and made 2 climbing-image elastic bands, from bent starts. No saddle's vibrations were calculated. The search allows one vacancy, within 5.2 Å of the guest, and at most one host atom on a wrong site, so it leaves out clusters of vacancies. This is diffusion through the perfect lattice, while in a real film grain boundaries are often much faster.", "definitions": "The migration barrier is the highest saddle of the lowest path found on which the guest can travel without end, over the defect's lowest form. The pair has to travel as a whole, so the vacancy must also get round the guest, or leave it and come back. A binding energy is positive where the two attract. The activation energies are the highest saddle over the lone guest on its site, with and without the cost of making the vacancy, and hold at low temperature while few guests are paired. But where a vacancy costs less than the binding energy, most guests on these sites are paired in equilibrium, so the one with equilibrium vacancies counts from the pair, and equals the migration barrier. Clusters aren't allowed for. A guest that prefers another sort of site has to pay that difference too. A removed host atom joins the host. A relaxation volume is by how much the defect would swell a free crystal, and directions are on the conventional cell's three axes.", "known_errors": "Against measurements, the main method's activation energies were 7% off on average (0.23 eV, and at worst 32% too low, for Pt in Pt) for self-diffusion in 9 metals, and 6% off on average (0.22 eV, and at worst 17% too high, for Al in Zr) for 14 solutes in Ni, W, Ti and Zr. Differences between guests in one host were off by 0.28 eV, which is 74% of their mean size, and 10 of the 11 over 0.3 eV had the right sign. That misses our mark for the differences. The barrier wasn't checked apart from the other terms. In tests, a final mesh 1.6 times as dense moved 9 barriers by 0.01 eV on average (0.4% of their size, and 0.03 eV at most), and 21 vacancies' formation energies by 0.03 eV on average (1.4% of their size, and 0.13 eV at most). Cells of twice the size moved 14 barriers by 0.09 eV on average (3.0% of their size, and 0.39 eV at most), and 12 vacancies' formation energies by 0.07 eV on average (2.3% of their size, and 0.29 eV at most). VASP in our DFT code's place moved 7 barriers by 0.01 eV on average (0.3% of their size, and 0.02 eV at most), and 4 vacancies' formation energies by 0.01 eV on average (0.3% of their size, and 0.02 eV at most). The search can miss a lower path or form. Of 53 routes that a test searched again, twice as hard and with other potentials, 4 ended with a saddle or a resting form over 0.1 eV lower, and 2 with one that much higher, by up to 23% of the barrier. Binding energies are less sure in proportion. The denser mesh moved 7 of them by 0.03 eV on average (9% of their size, and 0.06 eV at most), and the larger cells moved 10 by 0.04 eV (10%, and 0.14 eV at most).", "host": {"name": "Ta", "structure": "body-centred cubic", "space_group": "Im-3m (229)", "r²SCAN lattice constants, Å": [3.305, 3.305, 3.305], "r²SCAN bulk modulus, GPa": 201, "supercell": "108 sites, at least 14.02 Å from their images"}, "values": {"migration barrier, eV": {"r²SCAN": 1.32, "PBEsol": 1.34, "RPBE": 1.21, "optB86b-vdW": 1.3}, "vacancy's formation energy, eV": {"r²SCAN": 3.17, "PBEsol": 3.27, "RPBE": 2.95, "optB86b-vdW": 3.19}, "activation energy with equilibrium vacancies, eV": {"r²SCAN": 4.4, "PBEsol": 4.5, "RPBE": 4.06, "optB86b-vdW": 4.38}, "binding energy of the lowest pair, eV": {"r²SCAN": 0.09, "PBEsol": 0.11, "RPBE": 0.1, "optB86b-vdW": 0.11}, "activation energy at a fixed concentration of vacancies, eV": {"r²SCAN": 1.23, "PBEsol": 1.22, "RPBE": 1.11, "optB86b-vdW": 1.19}, "r²SCAN binding energy of a pair 4.67 Å apart, partly with the quicker settings, eV": -0.08, "the path's highest hop that moves the guest": {"in which": "the guest moves 2.89 Å", "its top over the lowest pair, eV": {"r²SCAN": 1.32, "PBEsol": 1.34, "RPBE": 1.21, "optB86b-vdW": 1.3}}, "directions": "That barrier is for travel in all three dimensions.", "agreement": "r²SCAN, PBEsol, RPBE and optB86b-vdW put the migration barrier from 1.21 to 1.34 eV, a spread of 10% of r²SCAN's value."}, "rates": {"about": "Each is log₁₀ of a rate in s⁻¹, as ν exp(−E/kT) with that functional's energy. ν is 2.4 THz, the frequency in a sine-shaped well of the limiting hop's r²SCAN height, length and mass. That leaves out the entropy and the number of equivalent hops, which can add two or more decades, and an error of 0.1 eV is 0.75 decades at 400 °C.", "one pair's passages over the highest saddle": {"100 °C": {"r²SCAN": -5.5, "PBEsol": -5.7, "RPBE": -4.0, "optB86b-vdW": -5.2}, "400 °C": {"r²SCAN": 2.5, "PBEsol": 2.4, "RPBE": 3.3, "optB86b-vdW": 2.6}, "800 °C": {"r²SCAN": 6.2, "PBEsol": 6.1, "RPBE": 6.7, "optB86b-vdW": 6.3}}, "one guest atom's, with equilibrium vacancies": {"100 °C": {"r²SCAN": -47.0, "PBEsol": -48.4, "RPBE": -42.5, "optB86b-vdW": -46.8}, "400 °C": {"r²SCAN": -20.5, "PBEsol": -21.3, "RPBE": -18.0, "optB86b-vdW": -20.4}, "800 °C": {"r²SCAN": -8.3, "PBEsol": -8.7, "RPBE": -6.7, "optB86b-vdW": -8.2}}}, "the lowest form, in r²SCAN": {"form": "The guest is on a site of Ta, 0.03 Å from its centre. Empty site: Ta (3.3 Å from the guest).", "guest's nearest atoms' distances, Å": {"Ta": [2.79, 2.79, 2.79, 2.79, 2.79, 2.79, 2.79, 2.79, 3.29, 3.32, 3.32, 3.32, 3.32]}, "guest's Bader charge, e": -0.77, "guest's Bader volume, Å³": 19.4, "guest's moment, μB": 0.0, "relaxation volume, Å³": -10.3, "atoms around the guest (x y z from it, Å)": "Ta -1.57 1.63 1.63; Ta -1.57 -1.63 -1.63; Ta -1.57 -1.63 1.63; Ta -1.57 1.63 -1.63; Ta 1.72 1.55 1.55; Ta 1.72 1.55 -1.55; Ta 1.72 -1.56 1.55; Ta 1.72 -1.55 -1.55; Ta -3.29 0.00 0.00; Ta 0.06 3.32 0.00; Ta 0.05 0.00 3.32; Ta 0.05 0.00 -3.32; Ta 0.05 -3.32 0.00"}, "the highest saddle, in r²SCAN": {"on a hop in which": "the guest moves 2.89 Å", "guest's nearest atoms' distances, Å": {"Ta": [2.72, 2.74, 2.74, 2.78, 2.78, 2.79, 3.34, 3.35, 3.37]}, "guest's Bader charge, e": -0.5, "guest's Bader volume, Å³": 21.1, "guest's moment, μB": 0.0, "relaxation volume, Å³": -9.4, "atoms around the guest (x y z from it, Å)": "Ta -2.39 -0.92 0.92; Ta 0.92 -0.91 -2.41; Ta 0.92 2.41 0.91; Ta 2.62 0.66 -0.66; Ta -0.65 0.66 2.62; Ta -0.65 -2.63 -0.66; Ta -2.27 2.29 0.88; Ta -2.27 -0.88 -2.29; Ta 0.89 2.30 -2.30"}, "path": {"about": "Energies here are r²SCAN's with the quicker settings, over form A, which is the lowest with the final ones. These hops can be repeated without end, and each round advances the guest by 0.95 Å along [1 1 -1] on average.", "forms": {"A": {"energy, eV": 0.0, "form": "The guest is on a site of Ta, 0.03 Å from its centre. Empty site: Ta (3.3 Å from the guest)."}, "B": {"energy, eV": 0.35, "form": "The guest is on a site of Ta, 0.01 Å from its centre. Empty site: Ta (2.9 Å from the guest)."}}, "hops": [{"from": "A", "to": "B", "in which": "an atom of Ta moves 2.57 Å", "top, eV": 1.0}, {"from": "B", "to": "B", "in which": "the guest moves 2.89 Å", "top, eV": 1.29}, {"from": "B", "to": "A", "in which": "an atom of Ta moves 2.57 Å", "top, eV": 1.0}]}, "run_times": ["r²SCAN relaxation of the perfect supercell, in our DFT code (108 atoms): 93 s on 16 vCPUs (AMD EPYC).", "r²SCAN single points at the full cutoff, on the fine mesh with a search for lower electronic states, and on the coarse mesh, in our DFT code, 6 runs (107 to 108 atoms): 744 to 1,567 s each on 16 vCPUs (AMD EPYC).", "single points in PBEsol, RPBE, optB86b-vdW, in our DFT code, 4 runs (107 to 108 atoms): 172 to 821 s each on 8 vCPUs (AMD EPYC).", "relaxations of a reference crystal or molecule in each functional, in our DFT code, 4 runs (1 atoms): 5 to 10 s each on 8 vCPUs (AMD EPYC).", "a search for forms and paths with the learned potential PET-OMat-S 1.0, which only proposes structures (107 atoms): 391 s on 8 vCPUs (AMD EPYC).", "a stretch of the search for the lowest path, which is many r²SCAN relaxations and elastic bands, in our DFT code (107 atoms): 1,801 s on 16 vCPUs (AMD EPYC).", "a search for single sites' forms with the learned potential PET-OMat-S 1.0, which only proposes structures, 2 runs (107 to 108 atoms): 47 to 107 s each on 4 vCPUs (AMD EPYC).", "r²SCAN relaxations of one site, in our DFT code, 2 runs (107 to 108 atoms): 90 to 354 s each on 8 vCPUs (AMD EPYC)."]}